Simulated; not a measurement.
{"material": "amorphous SiO₂/largely crystalline HfO₂ with an oxide layer of 75% Ba and 25% Dy", "family": "dipole layers between amorphous silica and largely crystalline hafnia", "design": {"dopant": "Ba", "codopant": "Dy", "share": 25}, "added_cations_1e14_per_cm2": {"Ba": 5.44, "Dy": 1.81}, "method": "Learned potentials made this structure. NEP89 quenched the two films, and PET-MAD relaxed them, and then, with every mass set to 25 u, melted the middle of the stack at 5000 K, held it at 3200 K for 4.5 ps, cooled it to 1400 K in 9 ps and then to 100 K, and relaxed it. r²SCAN in our DFT code at 500 eV (PAW, Γ point, dipole correction) then relaxed it for up to 12 steps, towards 0.12 eV/Å. Atoms tagged 0 stayed where the potentials put them, and those tagged 2 moved as one body. The undoped stacks' and crystalline oxides' values were calculated beforehand in our DFT code, with the same PAW files. A threshold shift is the vacuum step of a blank, which is the same stack with a layer of HfO₂, less this stack's. The learned potential is poor for open 4f shells, so it melted Y in place of Dy, and only the DFT relaxation tells the two apart. There Dy is trivalent, with its 4f electrons held in the core, so their levels are left out of the gap.", "check_against_measurements": "This method missed its check: for six elements, differences between mean shifts were 0.32 V off, where 0.25 was allowed and predicting no change gives 0.44. That supports a large change's direction, and not its size. The other quantities are unchecked. No measured shift was compared for Ba. Measured with Dy alone, in other stacks: about −0.25 V from a 1 nm cap, of which an unknown share reached the interface (Van Elshocht et al., Journal of Vacuum Science and Technology B 27, 209, 2009).", "limits": "There is no silicon channel, gate metal or fixed charge, and the layer was put at the interface by hand. The potentials have no explicit long-range electrostatics. PET-MAD's energies favour large dipoles more than r²SCAN's do, so it probably exaggerates differences between layers. The slab's free faces can set its gap. The melt's height is fixed by an assumed volume for each oxide, which the added thickness mostly repeats.", "note": "This is one small glass. Its step scatters from glass to glass by 0.6 to 1.2 V, depending on the layer, so only the mean of many is a prediction. A state's shares are as our DFT code divides it among the atoms, and another division would give other shares.", "caution": "Some of these results are doubtful; see the notes after them.", "zero_of_the_shifts": "The blank only adds HfO₂ to HfO₂, which should shift nothing, yet its vacuum step lies 0.26 ± 0.05 V from that of the stack with no layer, for an unknown cause. So the zero of these shifts is unsure by about that much, and those from the blank were mostly more negative than the measured ones.", "threshold_shift_of_all_cells_V": {"mean": -1.202, "standard_error": 0.08, "cells": 128, "mean_from_the_stack_with_no_layer": -0.937}, "r2SCAN": {"vacuum_step_hafnia_less_silica_eV": -1.134, "slab_gap_eV": 4.16, "highest_filled_state_shares": {"Si": 0.01, "O": 0.94, "Hf": 0.03, "Ba": 0.03, "Dy": 0.0}, "lowest_empty_state_shares": {"Si": 0.0, "O": 0.39, "Hf": 0.61, "Ba": 0.0, "Dy": 0.0}, "threshold_shift_V": -0.56, "largest_force_left_eV_per_angstrom": 0.092, "dopants": {"Ba": {"effective_coordination_number": 6.05, "oxygen_bond_angstrom": 2.747, "share_of_its_oxygens_on_Si": 0.72, "share_of_its_oxygens_on_Hf": 0.56}, "Dy": {"effective_coordination_number": 4.85, "oxygen_bond_angstrom": 2.217, "share_of_its_oxygens_on_Si": 1.0, "share_of_its_oxygens_on_Hf": 0.0}}, "Si_O_Si_bridges": 37, "oxygens_on_one_Si": 22, "O_O_bonds": 0}, "structure_from_the_learned_potentials": {"cell_angstrom": [10.5, 10.5, 30.0], "elements": "Si O O O O O Si O O O O O Si Si O Si O O O Si O O O Si O Si Si Si O O Si Si O Si Si Si O O O Si Si O Si O O Si O O O O O Si O Si O O O O Si O Si O Si O O O O O O O O O O O O O O O Hf Hf O O O O O Hf Hf Hf Hf O O O O O O O Hf O Hf Hf O Hf O Hf Hf O O O O O Hf O O O O O O Hf O O O Hf O O Hf Hf O Hf O O Hf O Hf Hf O Hf O O O O O O Hf Hf O O O O Ba O O O O Ba Dy Ba Ba Ba Dy Ba O", "tags": "11011111001111111000010010000111011000100000100000101010101000101110011111122212122121211121221121222221222111211212211212111112221221221112221111111111111111111", "positions_angstrom": [[0.776, 2.882, 13.905], [3.653, 7.524, 10.497], [5.498, 1.942, 8.052], [8.737, 9.748, 12.514], [1.323, 3.546, 12.468], [4.581, 9.887, 11.394], [2.452, 6.68, 9.736], [4.992, 0.86, 15.266], [8.62, 5.064, 6.953], [3.021, 6.167, 8.259], [4.755, 1.643, 12.759], [9.792, 4.827, 11.357], [4.996, 8.388, 10.89], [0.867, 5.001, 11.89], [7.151, 5.435, 11.616], [9.894, 7.618, 17.198], [9.013, 7.275, 11.696], [2.45, 4.68, 6.05], [6.457, 4.384, 8.282], [3.416, 8.642, 6.514], [3.221, 0.674, 7.692], [8.388, 5.942, 9.397], [1.993, 8.897, 7.31], [6.089, 3.212, 7.23], [5.658, 3.334, 14.819], [8.752, 9.887, 7.575], [2.376, 6.126, 6.744], [6.188, 8.374, 8.065], [5.011, 3.895, 6.227], [3.979, 1.55, 10.189], [6.262, 6.236, 12.737], [5.122, 0.979, 11.303], [9.232, 0.253, 6.275], [8.605, 5.893, 10.982], [4.786, 8.401, 17.087], [0.744, 7.982, 7.836], [3.233, 3.182, 8.045], [9.786, 8.64, 7.747], [1.155, 7.607, 9.368], [7.53, 5.58, 8.069], [8.826, 3.444, 6.854], [0.48, 1.343, 7.893], [0.002, 1.269, 6.333], [3.533, 9.895, 5.483], [4.893, 5.66, 13.341], [3.462, 3.5, 6.446], [7.404, 2.807, 6.382], [4.726, 8.61, 7.447], [8.807, 0.345, 8.894], [3.287, 2.171, 5.539], [8.62, 8.551, 16.807], [3.953, 1.818, 8.594], [10.441, 3.911, 14.819], [2.821, 0.724, 6.086], [0.754, 8.822, 12.089], [9.991, 2.781, 5.926], [6.626, 1.188, 10.928], [9.069, 2.975, 8.396], [9.779, 8.489, 12.554], [6.768, 6.92, 7.646], [9.789, 1.638, 8.953], [0.836, 6.633, 6.906], [5.687, 1.868, 14.153], [7.237, 9.408, 7.401], [5.806, 7.725, 12.144], [10.169, 1.726, 10.498], [0.787, 6.01, 13.129], [3.229, 7.18, 5.833], [1.272, 0.677, 5.572], [1.908, 5.502, 10.717], [9.695, 8.065, 14.154], [6.042, 8.487, 9.665], [1.797, 1.152, 17.165], [6.207, 9.163, 20.297], [6.619, 6.961, 19.31], [9.969, 5.36, 24.468], [1.912, 5.366, 24.507], [7.48, 3.618, 22.699], [5.342, 5.3, 15.352], [0.764, 0.11, 24.087], [8.836, 3.77, 18.541], [10.006, 3.609, 22.51], [1.913, 8.859, 24.507], [2.079, 10.046, 14.406], [4.713, 5.372, 24.448], [2.248, 1.532, 19.113], [3.344, 8.864, 22.972], [9.73, 3.632, 20.324], [10.318, 6.79, 20.44], [8.668, 5.401, 20.833], [4.715, 1.871, 24.45], [3.618, 8.802, 20.842], [10.006, 7.112, 22.511], [4.755, 7.116, 22.49], [8.722, 1.872, 20.94], [5.792, 1.774, 19.936], [8.597, 5.367, 22.995], [6.911, 5.179, 16.71], [8.596, 1.868, 22.994], [0.764, 7.112, 24.089], [7.482, 7.119, 22.699], [6.005, 0.12, 24.082], [4.714, 8.869, 24.446], [2.279, 8.887, 18.62], [0.765, 3.611, 24.089], [2.226, 0.112, 22.689], [4.754, 3.615, 22.494], [8.574, 0.089, 18.734], [4.101, 7.659, 18.425], [9.227, 7.078, 18.659], [6.006, 3.618, 24.082], [1.14, 10.218, 19.628], [1.452, 7.494, 19.681], [7.154, 5.369, 24.512], [6.1, 9.277, 17.525], [2.228, 3.615, 22.692], [9.969, 8.868, 24.466], [3.002, 0.682, 15.62], [3.446, 9.252, 16.636], [1.915, 1.861, 24.506], [7.222, 6.361, 14.05], [6.006, 7.119, 24.079], [6.09, 4.236, 19.2], [0.461, 2.118, 19.76], [4.867, 7.253, 20.338], [7.651, 8.778, 18.881], [10.194, 6.278, 16.374], [3.345, 1.864, 22.975], [7.156, 1.871, 24.517], [7.478, 0.121, 22.7], [4.59, 3.512, 20.24], [7.153, 8.871, 24.512], [3.344, 5.367, 22.974], [4.874, 0.12, 20.44], [2.225, 7.114, 22.687], [8.596, 8.87, 22.993], [3.648, 0.042, 18.866], [0.627, 5.024, 20.048], [3.291, 3.228, 18.745], [4.753, 0.118, 22.493], [9.973, 1.861, 24.463], [10.004, 0.108, 22.508], [9.811, 0.275, 20.301], [7.546, 5.326, 18.533], [3.984, 5.457, 20.753], [10.323, 1.638, 13.442], [2.082, 2.292, 14.694], [9.034, 8.828, 20.698], [10.24, 10.446, 15.485], [0.75, 8.521, 17.249], [5.206, 7.473, 15.826], [3.394, 1.783, 20.904], [7.186, 1.309, 13.892], [1.553, 4.401, 17.075], [9.439, 5.86, 14.408], [6.892, 2.022, 17.716], [2.616, 7.474, 14.217], [7.005, 9.052, 14.631], [8.52, 1.275, 12.029], [1.748, 0.554, 11.815], [3.51, 5.339, 15.893]]}, "structure_after_r2SCAN": {"cell_angstrom": [10.5, 10.5, 30.0], "elements": "Si O O O O O Si O O O O O Si Si O Si O O O Si O O O Si O Si Si Si O O Si Si O Si Si Si O O O Si Si O Si O O Si O O O O O Si O Si O O O O Si O Si O Si O O O O O O O O O O O O O O O Hf Hf O O O O O Hf Hf Hf Hf O O O O O O O Hf O Hf Hf O Hf O Hf Hf O O O O O Hf O O O O O O Hf O O O Hf O O Hf Hf O Hf O O Hf O Hf Hf O Hf O O O O O O Hf Hf O O O O Ba O O O O Ba Dy Ba Ba Ba Dy Ba O", "tags": "11011111001111111000010010000111011000100000100000101010101000101110011111122212122121211121221121222221222111211212211212111112221221221112221111111111111111111", "positions_angstrom": [[0.704, 2.854, 13.816], [3.618, 7.527, 10.472], [5.498, 1.942, 8.052], [8.71, 9.721, 12.396], [1.283, 3.491, 12.383], [4.555, 9.861, 11.392], [2.431, 6.664, 9.722], [4.869, 0.821, 15.208], [8.62, 5.064, 6.953], [3.021, 6.167, 8.259], [4.704, 1.63, 12.718], [9.769, 4.778, 11.28], [4.964, 8.371, 10.861], [0.84, 4.95, 11.82], [7.126, 5.363, 11.505], [9.666, 7.55, 16.999], [8.964, 7.209, 11.706], [2.45, 4.68, 6.05], [6.457, 4.384, 8.282], [3.416, 8.642, 6.514], [3.221, 0.674, 7.692], [8.418, 5.977, 9.355], [1.993, 8.897, 7.31], [6.089, 3.212, 7.23], [5.605, 3.274, 14.792], [8.752, 9.887, 7.575], [2.376, 6.126, 6.744], [6.188, 8.374, 8.065], [5.011, 3.895, 6.227], [3.955, 1.532, 10.179], [6.198, 6.14, 12.611], [5.088, 0.955, 11.282], [9.232, 0.253, 6.275], [8.589, 5.851, 10.934], [4.548, 8.331, 16.843], [0.744, 7.982, 7.836], [3.233, 3.182, 8.045], [9.786, 8.64, 7.747], [1.138, 7.592, 9.363], [7.53, 5.58, 8.069], [8.826, 3.444, 6.854], [0.48, 1.343, 7.893], [0.002, 1.269, 6.333], [3.533, 9.895, 5.483], [4.835, 5.497, 13.132], [3.462, 3.5, 6.446], [7.404, 2.807, 6.382], [4.726, 8.61, 7.447], [8.807, 0.345, 8.894], [3.287, 2.171, 5.539], [8.387, 8.462, 16.593], [3.953, 1.818, 8.594], [10.313, 3.883, 14.671], [2.821, 0.724, 6.086], [0.718, 8.757, 11.981], [9.991, 2.781, 5.926], [6.588, 1.148, 10.893], [9.069, 2.975, 8.396], [9.749, 8.468, 12.486], [6.768, 6.92, 7.646], [9.789, 1.638, 8.953], [0.836, 6.633, 6.906], [5.61, 1.815, 14.12], [7.237, 9.408, 7.401], [5.764, 7.658, 12.08], [10.15, 1.731, 10.496], [0.731, 5.963, 13.046], [3.229, 7.18, 5.833], [1.272, 0.677, 5.572], [1.895, 5.46, 10.668], [9.677, 8.055, 14.078], [6.027, 8.501, 9.658], [1.504, 1.009, 16.958], [5.933, 9.096, 20.048], [6.375, 6.879, 19.142], [9.666, 5.263, 24.204], [1.609, 5.269, 24.243], [7.177, 3.521, 22.435], [5.171, 5.263, 15.172], [0.461, 0.013, 23.824], [8.554, 3.659, 18.293], [9.704, 3.512, 22.247], [1.61, 8.762, 24.244], [1.929, 10.113, 14.225], [4.411, 5.275, 24.185], [1.97, 1.44, 18.884], [3.042, 8.768, 22.709], [9.451, 3.512, 20.066], [10.076, 6.668, 20.198], [8.387, 5.29, 20.56], [4.412, 1.774, 24.187], [3.327, 8.715, 20.557], [9.703, 7.015, 22.247], [4.452, 7.02, 22.227], [8.444, 1.769, 20.68], [5.523, 1.699, 19.718], [8.294, 5.27, 22.731], [6.714, 5.267, 16.533], [8.294, 1.771, 22.731], [0.462, 7.015, 23.826], [7.18, 7.022, 22.436], [5.702, 0.023, 23.819], [4.411, 8.772, 24.183], [2.045, 8.802, 18.429], [0.463, 3.514, 23.826], [1.923, 0.015, 22.426], [4.451, 3.518, 22.231], [8.339, -0.002, 18.466], [3.866, 7.558, 18.164], [8.985, 6.997, 18.445], [5.704, 3.522, 23.818], [0.906, 10.126, 19.451], [1.2, 7.371, 19.433], [6.851, 5.272, 24.248], [5.859, 9.186, 17.299], [1.926, 3.518, 22.429], [9.667, 8.771, 24.203], [2.844, 0.655, 15.498], [3.203, 9.179, 16.416], [1.613, 1.764, 24.243], [7.125, 6.302, 13.931], [5.704, 7.022, 23.816], [5.805, 4.148, 18.922], [0.163, 2.012, 19.467], [4.597, 7.158, 20.082], [7.399, 8.686, 18.665], [10.024, 6.208, 16.211], [3.043, 1.767, 22.712], [6.854, 1.774, 24.253], [7.176, 0.024, 22.437], [4.318, 3.426, 19.981], [6.851, 8.774, 24.249], [3.042, 5.27, 22.711], [4.605, 0.044, 20.19], [1.923, 7.018, 22.424], [8.294, 8.773, 22.73], [3.4, -0.022, 18.603], [0.367, 4.904, 19.832], [3.05, 3.103, 18.472], [4.45, 0.021, 22.23], [9.671, 1.764, 24.2], [9.702, 0.011, 22.244], [9.547, 0.18, 20.052], [7.3, 5.246, 18.361], [3.707, 5.364, 20.491], [10.269, 1.592, 13.378], [2.013, 2.337, 14.642], [8.735, 8.752, 20.454], [10.009, 10.485, 15.48], [0.496, 8.485, 17.073], [4.964, 7.451, 15.545], [3.103, 1.696, 20.648], [7.111, 1.243, 13.868], [1.392, 4.402, 16.899], [9.337, 5.832, 14.234], [6.635, 1.941, 17.475], [2.397, 7.547, 14.112], [6.869, 8.959, 14.462], [8.477, 1.257, 11.998], [1.692, 0.524, 11.726], [3.352, 5.293, 15.72]]}, "notes_on_the_results": {"known_limit": "Where our DFT code holds a lanthanide's 4f shell in the core, it uses pslibrary's PAW files with an added f projector. That projector was set by agreement with VASP, so a repeat in VASP isn't wholly independent. "}, "run_times": ["melt and quench of 2 cells with the learned potential PET-MAD, 64 runs (161 atoms): 2,192 to 5,043 s each on 4 vCPUs (AMD EPYC, Intel Xeon).", "r²SCAN relaxation in our DFT code, 128 runs (161 atoms): 113 to 1,314 s each on 16 vCPUs (AMD EPYC, Intel Xeon).", "HSE06 single point in our DFT code, 4 runs (161 atoms): 537 to 1,134 s each on 16 vCPUs (AMD EPYC, Intel Xeon)."]}